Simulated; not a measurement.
{"material": "amorphous SiO₂/largely crystalline HfO₂ with an oxide layer of 75% Ga and 25% Sc", "family": "dipole layers between amorphous silica and largely crystalline hafnia", "design": {"dopant": "Sc", "codopant": "Ga", "share": 75}, "added_cations_1e14_per_cm2": {"Ga": 5.44, "Sc": 1.81}, "method": "Learned potentials made this structure. NEP89 quenched the two films, and PET-MAD relaxed them, and then, with every mass set to 25 u, melted the middle of the stack at 5000 K, held it at 3200 K for 4.5 ps, cooled it to 1400 K in 9 ps and then to 100 K, and relaxed it. r²SCAN at 500 eV (PAW, Γ point, dipole correction) then relaxed it for up to 12 steps, towards 0.12 eV/Å. Atoms tagged 0 stayed where the potentials put them, and those tagged 2 moved as one body. The undoped stacks' and crystalline oxides' values were calculated beforehand in the DFT code, with the same PAW files. A threshold shift is the vacuum step of a blank, which is the same stack with a layer of HfO₂, less this stack's.", "check_against_measurements": "This method missed its check: for six elements, differences between mean shifts were 0.32 V off, where 0.25 was allowed and predicting no change gives 0.44. That supports a large change's direction, and not its size. The other quantities are unchecked. No measured shift was compared for Ga. Measured with Sc alone, in other stacks: −0.05 V for a whole film of its oxide, with fixed charge taken out (Adachi et al., ECS Transactions 11(4), 157, 2007).", "limits": "There is no silicon channel, gate metal or fixed charge, and the layer was put at the interface by hand. The potentials have no explicit long-range electrostatics. PET-MAD's energies favour large dipoles more than r²SCAN's do, so it probably exaggerates differences between layers. The slab's free faces can set its gap. The melt's height is fixed by an assumed volume for each oxide, which the added thickness mostly repeats.", "note": "This is one small glass. Its step scatters from glass to glass by 0.6 to 1.2 V, depending on the layer, so only the mean of many is a prediction. A state's shares are as the DFT code divides it among the atoms, and another division would give other shares.", "zero_of_the_shifts": "The blank only adds HfO₂ to HfO₂, which should shift nothing, yet its vacuum step lies 0.26 ± 0.05 V from that of the stack with no layer, for an unknown cause. So the zero of these shifts is unsure by about that much, and those from the blank were mostly more negative than the measured ones.", "threshold_shift_of_all_cells_V": {"mean": 0.043, "standard_error": 0.068, "cells": 127, "mean_from_the_stack_with_no_layer": 0.308}, "left_out_of_the_mean_because": "the gap was under 0.2 eV", "r2SCAN": {"vacuum_step_hafnia_less_silica_eV": -0.546, "slab_gap_eV": 0.003, "highest_filled_state_shares": {"Si": 0.31, "O": 0.66, "Hf": 0.01, "Ga": 0.01, "Sc": 0.0}, "lowest_empty_state_shares": {"Si": 0.19, "O": 0.77, "Hf": 0.02, "Ga": 0.01, "Sc": 0.0}, "threshold_shift_V": -0.85, "largest_force_left_eV_per_angstrom": 0.033, "dopants": {"Ga": {"effective_coordination_number": 4.24, "oxygen_bond_angstrom": 1.862, "share_of_its_oxygens_on_Si": 0.45, "share_of_its_oxygens_on_Hf": 0.64}, "Sc": {"effective_coordination_number": 5.85, "oxygen_bond_angstrom": 2.099, "share_of_its_oxygens_on_Si": 0.0, "share_of_its_oxygens_on_Hf": 1.0}}, "Si_O_Si_bridges": 39, "oxygens_on_one_Si": 16, "O_O_bonds": 0}, "structure_from_the_learned_potentials": {"cell_angstrom": [10.5, 10.5, 29.0], "elements": "Si O O Si O O O O O O O O O O Si O O O O Si O Si O Si O O O Si O O Si O Si Si O O O O O Si O O Si Si Si Si Si O O O O O O Si Si O O O Si Si Si Si O O O O O O Si Si O O O O Hf O O Hf Hf O O Hf O O O O O Hf Hf O O Hf Hf O O Hf O O O O O Hf O O O Hf Hf Hf O O Hf O O O Hf O O O O O O O O Hf O Hf Hf Hf Hf O O O O O O O O Hf Hf Hf Hf O O O O Ga Sc O O O O O O Ga O Sc Ga O O Ga O Ga Ga O", "tags": "10011111001101001000000010101101100110010001010000011001001111001111100122122122222111111222112121112121222112121222112211221121211122121222111111111111111111111111", "positions_angstrom": [[5.402, 4.752, 9.938], [6.033, 1.217, 6.441], [3.886, 8.082, 8.757], [7.736, 2.501, 15.61], [0.643, 2.848, 11.396], [10.226, 7.584, 11.601], [10.436, 0.966, 9.414], [6.446, 3.464, 9.93], [4.447, 2.524, 8.168], [1.002, 2.716, 5.404], [2.54, 3.73, 13.075], [8.085, 1.907, 11.466], [8.086, 0.843, 8.127], [1.559, 7.666, 9.905], [3.244, 1.565, 8.697], [6.092, 9.52, 7.973], [1.51, 5.528, 11.59], [9.304, 9.105, 8.176], [6.905, 5.936, 6.17], [1.547, 9.244, 6.008], [5.449, 5.414, 8.42], [9.769, 4.477, 8.637], [0.288, 3.91, 7.537], [2.596, 6.413, 6.131], [7.915, 1.028, 15.1], [10.462, 9.365, 5.729], [1.165, 0.116, 11.453], [6.982, 0.121, 7.143], [7.388, 5.982, 13.674], [6.6, 10.462, 12.381], [2.14, 1.703, 6.019], [8.203, 4.556, 11.487], [6.82, 7.478, 13.861], [4.805, 9.402, 8.944], [7.857, 9.764, 6.075], [8.987, 3.279, 9.353], [3.135, 2.935, 15.732], [8.753, 5.523, 7.947], [1.642, 5.239, 5.533], [1.145, 4.122, 12.362], [5.622, 3.816, 6.268], [9.032, 7.354, 6.112], [8.516, 5.862, 6.383], [8.076, 0.327, 11.832], [4.952, 2.414, 6.617], [1.017, 1.45, 10.615], [9.152, 8.893, 6.541], [4.192, 6.049, 6.112], [2.104, 0.169, 5.467], [2.278, 7.878, 5.426], [9.487, 4.816, 5.522], [2.543, 1.84, 10.095], [1.412, 9.042, 13.59], [5.515, 5.344, 6.784], [2.284, 7.912, 8.508], [5.335, 9.389, 10.447], [2.138, 6.531, 7.686], [2.01, 1.713, 7.655], [9.159, 0.014, 9.055], [2.959, 9.33, 13.881], [0.63, 6.571, 10.711], [7.931, 3.275, 10.593], [3.814, 0.082, 8.535], [1.738, 9.137, 7.612], [10.452, 5.522, 9.675], [8.464, 10.044, 10.451], [6.186, 2.912, 16.029], [3.952, 9.727, 12.626], [5.412, 9.397, 12.052], [0.465, 4.179, 5.947], [3.65, 2.209, 5.67], [5.894, 7.952, 12.636], [7.255, 10.036, 23.529], [2.007, 3.025, 23.547], [7.365, 8.37, 19.491], [2.007, 10.029, 23.534], [4.451, 6.522, 23.596], [2.325, 8.229, 19.351], [5.88, 3.025, 22.055], [9.695, 3.028, 23.593], [7.255, 3.032, 23.523], [0.634, 10.03, 22.063], [9.696, 6.532, 23.587], [8.323, 6.209, 16.226], [6.542, 8.815, 17.666], [9.048, 5.21, 18.768], [8.908, 7.85, 18.265], [1.985, 1.18, 15.957], [7.244, 4.759, 19.431], [2.007, 6.532, 23.545], [4.451, 3.02, 23.591], [0.637, 3.031, 22.072], [5.162, 2.9, 17.848], [8.472, 3.042, 19.741], [10.02, 4.779, 21.777], [4.864, 10.076, 18.239], [2.043, 8.277, 21.583], [0.862, 10.04, 19.944], [6.033, 9.935, 19.941], [7.803, 3.658, 14.414], [7.292, 8.279, 21.578], [4.018, 7.002, 15.997], [10.018, 8.281, 21.771], [3.851, 8.415, 17.469], [2.046, 4.782, 21.59], [8.55, 8.28, 23.16], [3.299, 1.272, 23.168], [7.776, 1.172, 19.451], [6.474, 6.567, 19.948], [7.293, 4.787, 21.574], [1.97, 1.126, 19.21], [4.45, 10.022, 23.593], [8.643, 9.89, 19.756], [9.696, 10.03, 23.586], [8.546, 1.28, 23.157], [7.29, 1.28, 21.571], [3.759, 1.326, 17.922], [8.669, 3.206, 16.735], [10.019, 1.283, 21.773], [4.763, 1.273, 21.772], [3.388, 10.005, 19.609], [3.393, 6.622, 19.511], [4.769, 4.776, 21.78], [3.299, 8.272, 23.169], [6.34, 1.141, 18.016], [6.8, 5.052, 15.658], [8.547, 4.779, 23.16], [7.961, 8.123, 16.35], [5.881, 10.026, 22.061], [0.95, 2.917, 19.925], [4.897, 5.219, 14.945], [10.462, 4.474, 13.414], [2.043, 1.284, 21.583], [4.767, 8.273, 21.778], [3.518, 7.903, 14.435], [7.256, 6.531, 23.539], [6.202, 4.818, 17.665], [0.637, 6.53, 22.068], [5.886, 6.526, 22.066], [3.302, 4.773, 23.173], [9.966, 3.282, 18.325], [0.951, 7.975, 17.915], [3.5, 3.996, 18.348], [0.813, 6.586, 20.031], [0.869, 4.968, 17.957], [9.453, 0.123, 14.771], [10.162, 9.718, 18.186], [1.463, 0.05, 17.553], [9.456, 9.479, 16.225], [0.433, 1.151, 14.863], [6.062, 7.31, 15.395], [1.234, 2.524, 17.434], [2.572, 5.561, 15.841], [3.368, 4.319, 14.525], [9.266, 10.326, 12.865], [2.276, 5.058, 19.606], [0.275, 9.231, 12.204], [7.941, 8.515, 14.328], [9.5, 1.23, 18.332], [2.219, 4.096, 16.976], [3.213, 10.44, 15.02], [8.71, 4.73, 13.186], [10.328, 6.537, 18.394], [5.907, 3.122, 19.779]]}, "structure_after_r2SCAN": {"cell_angstrom": [10.5, 10.5, 29.0], "elements": "Si O O Si O O O O O O O O O O Si O O O O Si O Si O Si O O O Si O O Si O Si Si O O O O O Si O O Si Si Si Si Si O O O O O O Si Si O O O Si Si Si Si O O O O O O Si Si O O O O Hf O O Hf Hf O O Hf O O O O O Hf Hf O O Hf Hf O O Hf O O O O O Hf O O O Hf Hf Hf O O Hf O O O Hf O O O O O O O O Hf O Hf Hf Hf Hf O O O O O O O O Hf Hf Hf Hf O O O O Ga Sc O O O O O O Ga O Sc Ga O O Ga O Ga Ga O", "tags": "10011111001101001000000010101101100110010001010000011001001111001111100122122122222111111222112121112121222112121222112211221121211122121222111111111111111111111111", "positions_angstrom": [[5.204, 4.256, 9.56], [6.033, 1.217, 6.441], [3.886, 8.082, 8.757], [7.695, 2.26, 15.684], [0.615, 2.855, 11.354], [10.195, 7.583, 11.567], [10.438, 0.96, 9.406], [6.445, 3.297, 9.887], [4.447, 2.524, 8.168], [1.002, 2.716, 5.404], [2.47, 3.688, 13.095], [8.099, 1.828, 11.468], [8.086, 0.843, 8.127], [1.568, 7.642, 9.907], [3.244, 1.565, 8.697], [6.092, 9.52, 7.973], [1.47, 5.516, 11.618], [9.304, 9.105, 8.176], [6.905, 5.936, 6.17], [1.547, 9.244, 6.008], [5.449, 5.414, 8.42], [9.769, 4.477, 8.637], [0.288, 3.91, 7.537], [2.596, 6.413, 6.131], [7.812, 0.809, 15.094], [10.462, 9.365, 5.729], [1.146, 0.123, 11.472], [6.982, 0.121, 7.143], [7.277, 5.81, 13.761], [6.602, 10.386, 12.384], [2.14, 1.703, 6.019], [8.071, 4.459, 11.553], [6.771, 7.335, 13.94], [4.805, 9.402, 8.944], [7.857, 9.764, 6.075], [8.968, 3.287, 9.36], [2.93, 2.734, 15.754], [8.753, 5.523, 7.947], [1.642, 5.239, 5.533], [1.09, 4.102, 12.365], [5.622, 3.816, 6.268], [9.032, 7.354, 6.112], [8.516, 5.862, 6.383], [8.081, 0.239, 11.843], [4.952, 2.414, 6.617], [1.008, 1.445, 10.618], [9.152, 8.893, 6.541], [4.192, 6.049, 6.112], [2.104, 0.169, 5.467], [2.278, 7.878, 5.426], [9.487, 4.816, 5.522], [2.551, 1.844, 10.095], [1.419, 8.928, 13.559], [5.515, 5.344, 6.784], [2.284, 7.912, 8.508], [5.29, 9.362, 10.471], [2.138, 6.531, 7.686], [2.01, 1.713, 7.655], [9.16, 0.004, 9.056], [2.952, 9.168, 13.932], [0.616, 6.564, 10.715], [7.948, 3.199, 10.618], [3.814, 0.082, 8.535], [1.738, 9.137, 7.612], [10.45, 5.503, 9.683], [8.471, 10.004, 10.44], [6.154, 2.678, 16.127], [3.982, 9.626, 12.73], [5.419, 9.311, 12.084], [0.465, 4.179, 5.947], [3.65, 2.209, 5.67], [5.923, 7.868, 12.673], [7.155, 9.742, 23.677], [1.907, 2.731, 23.694], [7.263, 8.087, 19.644], [1.907, 9.736, 23.682], [4.35, 6.228, 23.743], [2.251, 7.948, 19.55], [5.779, 2.731, 22.203], [9.594, 2.735, 23.74], [7.154, 2.738, 23.67], [0.534, 9.736, 22.211], [9.596, 6.238, 23.734], [8.198, 5.963, 16.335], [6.457, 8.548, 17.807], [8.961, 4.915, 18.89], [8.819, 7.558, 18.404], [1.877, 0.932, 16.044], [7.148, 4.477, 19.579], [1.907, 6.238, 23.693], [4.35, 2.726, 23.738], [0.536, 2.737, 22.22], [5.102, 2.628, 17.975], [8.37, 2.759, 19.879], [9.92, 4.486, 21.925], [4.784, 9.81, 18.361], [1.943, 7.984, 21.731], [0.785, 9.754, 20.07], [5.945, 9.661, 20.076], [7.806, 3.487, 14.552], [7.191, 7.985, 21.726], [3.931, 6.83, 16.054], [9.918, 7.987, 21.919], [3.774, 8.163, 17.567], [1.946, 4.488, 21.738], [8.449, 7.986, 23.308], [3.199, 0.978, 23.316], [7.643, 0.895, 19.624], [6.394, 6.281, 20.078], [7.193, 4.494, 21.722], [1.911, 0.841, 19.377], [4.35, 9.728, 23.741], [8.547, 9.618, 19.888], [9.596, 9.736, 23.734], [8.446, 0.986, 23.305], [7.19, 0.987, 21.719], [3.673, 1.064, 18.039], [8.682, 2.812, 16.844], [9.918, 0.989, 21.921], [4.663, 0.979, 21.919], [3.306, 9.726, 19.731], [3.304, 6.337, 19.676], [4.668, 4.482, 21.928], [3.199, 7.978, 23.316], [6.26, 0.872, 18.136], [6.683, 4.812, 15.76], [8.446, 4.486, 23.308], [7.859, 7.881, 16.483], [5.781, 9.732, 22.208], [0.877, 2.634, 20.062], [4.795, 5.016, 15.061], [10.379, 4.399, 13.397], [1.943, 0.991, 21.731], [4.667, 7.98, 21.925], [3.453, 7.714, 14.47], [7.156, 6.237, 23.687], [6.139, 4.528, 17.789], [0.537, 6.237, 22.216], [5.785, 6.232, 22.213], [3.202, 4.479, 23.321], [9.891, 2.998, 18.5], [0.874, 7.714, 18.086], [3.417, 3.722, 18.44], [0.719, 6.281, 20.147], [0.786, 4.676, 18.072], [9.313, -0.186, 14.853], [10.048, 9.441, 18.349], [1.335, -0.189, 17.672], [9.334, 9.258, 16.389], [0.321, 0.822, 14.977], [5.977, 7.173, 15.45], [1.163, 2.224, 17.586], [2.491, 5.373, 15.98], [3.225, 4.173, 14.622], [9.234, 10.198, 12.888], [2.209, 4.747, 19.757], [0.273, 9.209, 12.202], [7.924, 8.33, 14.445], [9.408, 0.947, 18.51], [2.141, 3.853, 17.079], [3.161, 10.225, 15.138], [8.61, 4.591, 13.261], [10.222, 6.246, 18.528], [5.808, 2.833, 19.902]]}, "run_times": ["melt and quench of 2 cells with the learned potential PET-MAD, 64 runs (164 atoms): 2,055 to 5,384 s each on 4 vCPUs (AMD EPYC, Intel Xeon).", "r²SCAN relaxation, 128 runs (164 atoms): 103 to 858 s each on 16 vCPUs (AMD EPYC, Intel Xeon).", "HSE06 single point, 4 runs (164 atoms): 388 to 704 s each on 16 vCPUs (AMD EPYC, Intel Xeon)."]}